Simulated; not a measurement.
{"formula": "Cs3Ac2NpS6", "space_group": "C2/m", "property": "core-level shift in X-ray photoemission", "of": {"line": "S 2p", "reference": "2H-TaS₂, in space group 194"}, "method": {"name": "r²SCAN without spin–orbit coupling, with a core electron taken out of one atom in a supercell of 48 atoms, and the valence electrons relaxed (ΔSCF). Our own script subtracts the reference crystal's result", "program": "VASP 6.6.1", "known_error": "Our only tests on magnets were ten lines of Fe, Co, Ni, NiO, Co₃Sn₂S₂, CuBi₂O₄ and VN (to which r²SCAN gives moments), of which divalent Cu's lay 1.5 eV below the measured one, and the others from 0.7 below to 0.4 above, while in ionic oxides without moments most lines were about 1 eV too high."}, "notes": ["The spins were started in the crystal's antiferromagnetic order. The reference, 2H-TaS₂, is calculated with no moments allowed, so any shift includes what the moments themselves do.", "Counted from the valence band's top, as the known error's measurements of such crystals are too, a shift tells as much of that top as of the atom's charge. Counted from the Fermi level, as most spectra are, the line would lie higher by up to that top's real distance from the conduction band. The top is r²SCAN's, whose error differs between kinds of state, so a small shift between two crystals with unlike tops may be the functional's.", "The f states of Np are treated as ordinary bands, without spin–orbit coupling or a correction for their correlation. If they lie at the valence band's top, the energy, which is counted from there, is less sure than usual.", "A positive shift is a higher binding energy than the reference's. The initial-state part is from the level's depth in the ground state, and the screening part is positive where the hole is screened less well than in the reference. Satellites, vibrations and surfaces are left out.", "The level's depth is from the crystal's own cell, and the screening part from two runs of the supercell with the same settings, with the hole and without. There the hole's atom is a species of its own, and the others may have softer PAW files.", "The reference was calculated at its measured structure.", "The remaining notes are on the crystal's structure and ground state.", "A partly filled 5f shell has several states in r²SCAN, and a calculation can end in one that is up to 0.1 eV per atom above the lowest, with another gap and another ranking of the magnetic orders.", "The ground state's moments on neptunium are the spins alone, without the orbital moments that spin–orbit coupling brings. The real moments on neptunium, and their order, may be quite different, or they may vanish.", "r²SCAN puts the filled 5f levels of neptunium too high and the empty ones too low, so the real gap may be much wider than r²SCAN's.", "With spin–orbit coupling a gap in r²SCAN+rVV10 is usually too narrow, so it needn't be nearer the real one than the gap without.", "r²SCAN+rVV10 can choose the wrong magnetic order, or give one to a crystal that really has none."], "caution": "Some of these results are doubtful; see the notes after them.", "values": {"binding_energy_shift_eV": null, "range_over_the_sites_eV": 0.0, "counted_from": "the valence band's top", "reference_counted_from": "the Fermi level"}, "structure": {"cell": {"a": 7.564, "b": 13.099, "c": 8.432, "beta": 107.4}, "sites": [["Cs", "2a", 0, 0, 0], ["Cs", "4g", 0, 0.3317, 0], ["Ac", "4h", 0, 0.1665, 0.5], ["Np", "2d", 0, 0.5, 0.5], ["S", "4i", 0.2442, 0, 0.692], ["S", "8j", 0.2236, 0.34, 0.691]], "relaxed_in": "r²SCAN+rVV10", "starting_structure": "a calculated one from the Alexandria database"}, "ground_state": {"method": "r²SCAN+rVV10", "program": "our DFT code", "energy_above_hull_meV_per_atom": 7, "magnetic_order": "antiferromagnetic"}, "notes_on_the_results": {"notes": ["The hole leaves the supercell charged, and the permittivity with which that is corrected for couldn't be calculated. So the energies and their parts from the screening are too low, by up to about 1.5 eV in a supercell of the usual size, and aren't counted as this crystal's values. The range over the sites needs no such correction.", "These are the figures that aren't counted. S1: 160.77 eV, which is 0.04 lower than in 2H-TaS₂: −0.48 from the level's depth in the ground state, and +0.44 from the screening of the hole. S2: 160.77 eV, which is 0.04 lower than in 2H-TaS₂: −0.48 from the level's depth in the ground state, and +0.44 from the screening of the hole. Their mean over the atoms is 160.77 eV, which is 0.04 lower than in 2H-TaS₂: −0.48 from the level's depth in the ground state, and +0.44 from the screening of the hole.", "The remaining notes are on the crystal's structure and ground state.", "The spins lie 7.6 Å or more apart and hardly couple, so they would be paramagnetic at all but the lowest temperatures."]}, "run_times": {"this_property": ["Our DFT code, PBEsol+U DFPT permittivity and Born charges with their ground state, with its SCF unconverged (24 atoms, 32 k-points, spin-polarised): 2.2 min on 32 vCPUs (Intel Xeon).", "Our DFT code, PBEsol+U DFPT permittivity and Born charges with their ground state, with its SCF unconverged (24 atoms, 32 k-points, spin-polarised): 6.5 min on 16 vCPUs (Intel Xeon).", "Its runs, timed or not, include those on its reference."]}}